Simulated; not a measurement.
{"formula": "Y2PtAg", "space_group": "Fm-3m", "property": "Bader charges", "method": {"name": "r²SCAN, with Bader's analysis of the density", "program": "our DFT code", "known_error": "In our tests on over 100 crystals, our DFT code's and VASP's mean charges of an element differed by 0.01 e in the median, and by about 0.3 e at most, in perchlorates, where our DFT code's match a calculation with all the electrons."}, "notes": ["A Bader charge is not an oxidation state: in a salt it's usually smaller, and in an alloy it also counts how the atoms share the space.", "Our own script averages the atoms' charges, and gives any maximum of the density on a bond between two like atoms of a non-metal or metalloid to those atoms.", "Electrons between the atoms, as in an electride, count as an atom's unless the density has a maximum there.", "The values leave out spin–orbit coupling."], "values": {"mean_charges_e": {"Y": 1.69, "Pt": -2.19, "Ag": -1.18}, "mean_basin_volumes_Å3": {"Y": 15.5, "Pt": 32.0, "Ag": 25.7}}, "structure": {"cell": {"a": 7.083}, "sites": [["Y", "8c", 0.25, 0.25, 0.25], ["Pt", "4a", 0, 0, 0], ["Ag", "4b", 0.5, 0.5, 0.5]], "relaxed_in": "r²SCAN", "starting_structure": "a calculated one from the Alexandria database"}, "ground_state": {"method": "r²SCAN", "program": "our DFT code", "energy_above_hull_meV_per_atom": 36, "magnetic_order": "none"}, "notes_on_the_results": {"notes": ["The remaining notes are on the crystal's structure and ground state.", "The crystal lies 36 meV per atom above another structure of this formula, one built by analogy with a form of Nd₂PtAg, in space group P2_1/m."]}, "run_times": {"this_property": ["Our DFT code, r²SCAN single point with Bader charges (4 atoms, 13×13×13 k-mesh): 11 s on 4 vCPUs (Intel Xeon)."]}}